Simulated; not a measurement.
{"material": "amorphous SiO₂/largely crystalline HfO₂ with an oxide layer of 75% Ti and 25% Ce", "family": "dipole layers between amorphous silica and largely crystalline hafnia", "design": {"dopant": "Ti", "codopant": "Ce", "share": 25}, "added_cations_1e14_per_cm2": {"Ce": 1.81, "Ti": 5.44}, "method": "Learned potentials made this structure. NEP89 quenched the two films, and PET-MAD relaxed them, and then, with every mass set to 25 u, melted the middle of the stack at 5000 K, held it at 3200 K for 4.5 ps, cooled it to 1400 K in 9 ps and then to 100 K, and relaxed it. r²SCAN at 500 eV (PAW, Γ point, dipole correction) then relaxed it for up to 12 steps, towards 0.12 eV/Å. Atoms tagged 0 stayed where the potentials put them, and those tagged 2 moved as one body. The undoped stacks' and crystalline oxides' values were calculated beforehand in the DFT code, with the same PAW files. A threshold shift is the vacuum step of a blank, which is the same stack with a layer of HfO₂, less this stack's.", "check_against_measurements": "This method missed its check: for six elements, differences between mean shifts were 0.32 V off, where 0.25 was allowed and predicting no change gives 0.44. That supports a large change's direction, and not its size. The other quantities are unchecked. No measured shift was compared for Ce. Measured with Ti alone, in other stacks: about +0.25 V for 1 nm of its oxide (Maeng et al., Applied Physics Letters 96, 082905, 2010).", "limits": "There is no silicon channel, gate metal or fixed charge, and the layer was put at the interface by hand. The potentials have no explicit long-range electrostatics. PET-MAD's energies favour large dipoles more than r²SCAN's do, so it probably exaggerates differences between layers. The slab's free faces can set its gap. The melt's height is fixed by an assumed volume for each oxide, which the added thickness mostly repeats.", "note": "This is one small glass. Its step scatters from glass to glass by 0.6 to 1.2 V, depending on the layer, so only the mean of many is a prediction. A state's shares are as the DFT code divides it among the atoms, and another division would give other shares.", "zero_of_the_shifts": "The blank only adds HfO₂ to HfO₂, which should shift nothing, yet its vacuum step lies 0.26 ± 0.05 V from that of the stack with no layer, for an unknown cause. So the zero of these shifts is unsure by about that much, and those from the blank were mostly more negative than the measured ones.", "threshold_shift_of_all_cells_V": {"mean": -0.278, "standard_error": 0.061, "cells": 122, "mean_from_the_stack_with_no_layer": -0.015}, "r2SCAN": {"vacuum_step_hafnia_less_silica_eV": -1.232, "slab_gap_eV": 1.716, "highest_filled_state_shares": {"O": 0.95, "Si": 0.0, "Hf": 0.05, "Ti": 0.0, "Ce": 0.0}, "lowest_empty_state_shares": {"O": 0.04, "Si": 0.0, "Hf": 0.0, "Ti": 0.0, "Ce": 0.96}, "threshold_shift_V": -0.352, "largest_force_left_eV_per_angstrom": 0.081, "dopants": {"Ce": {"effective_coordination_number": 4.53, "oxygen_bond_angstrom": 2.221, "share_of_its_oxygens_on_Si": 0.11, "share_of_its_oxygens_on_Hf": 0.56}, "Ti": {"effective_coordination_number": 4.17, "oxygen_bond_angstrom": 1.851, "share_of_its_oxygens_on_Si": 0.38, "share_of_its_oxygens_on_Hf": 0.5}}, "Si_O_Si_bridges": 42, "oxygens_on_one_Si": 12, "O_O_bonds": 0}, "structure_from_the_learned_potentials": {"cell_angstrom": [10.5, 10.5, 29.0], "elements": "O O Si O O O O Si O O O Si O O O Si O Si Si O O O O O O O Si O Si Si O O O Si O O Si O Si O Si O O O O Si O O Si O Si O O O O Si O O Si O O Si Si O O Si Si O Si Si O O O Hf O Hf O Hf Hf Hf Hf Hf O O O O O Hf O O O O O O O Hf O Hf O Hf O Hf O O Hf O Hf O Hf O O O Hf O O O O Hf O O O O O Hf O Hf Hf O O O Hf O Hf O O O O Hf O Hf O O O O O O Ti Ti O O O O O O O Ti O Ti O O O O O O Ti Ti Ce Ce", "tags": "011101100111100111110100110110010101000001100110000011000111101100001101111222121222221211121211222122211122121111222122121211211211111122222121111111111111111111111111", "positions_angstrom": [[8.967, 6.445, 8.162], [10.058, 0.876, 12.843], [2.485, 3.14, 11.416], [5.084, 6.841, 9.654], [9.405, 0.626, 8.048], [3.775, 7.769, 16.833], [9.143, 4.814, 10.232], [9.169, 3.607, 6.293], [5.308, 5.463, 5.334], [8.473, 5.154, 12.698], [8.376, 0.216, 10.543], [7.609, 0.025, 14.489], [3.178, 7.884, 11.674], [7.286, 8.563, 7.926], [1.901, 3.538, 7.575], [0.741, 0.714, 11.777], [8.404, 2.686, 11.642], [2.046, 4.379, 8.905], [9.569, 10.448, 9.493], [2.702, 9.48, 9.617], [4.008, 9.13, 7.415], [3.597, 4.799, 9.168], [6.119, 5.39, 7.767], [0.86, 5.498, 8.835], [3.996, 0.028, 11.517], [6.211, 1.444, 10.867], [3.455, 10.267, 8.41], [6.29, 10.439, 15.432], [2.848, 9.391, 11.234], [6.698, 5.622, 6.215], [3.082, 10.198, 5.253], [0.339, 0.648, 10.208], [2.336, 0.606, 7.586], [7.666, 1.238, 11.582], [7.866, 4.524, 5.868], [1.87, 1.822, 12.073], [9.377, 0.523, 6.421], [7.292, 7.122, 5.859], [1.704, 3.716, 5.972], [3.676, 7.601, 5.119], [1.979, 0.696, 5.992], [1.455, 9.755, 12.018], [5.824, 9.323, 10.24], [3.804, 6.419, 7.299], [4.608, 0.813, 8.933], [5.319, 3.833, 11.891], [6.546, 4.37, 10.974], [8.884, 2.026, 5.969], [8.414, 7.812, 8.836], [9.402, 3.874, 7.878], [4.685, 5.792, 8.49], [0.396, 0.261, 5.844], [1.687, 3.324, 10.048], [4.684, 5.081, 12.752], [2.661, 4.949, 5.41], [9.754, 5.168, 8.783], [0.123, 4.007, 5.611], [2.118, 4.412, 12.322], [8.146, 4.283, 11.382], [5.853, 7.416, 12.13], [7.628, 7.418, 10.197], [7.172, 8.71, 6.292], [2.13, 4.591, 13.931], [4.083, 3.068, 11.182], [8.358, 9.813, 5.923], [4.127, 9.036, 5.798], [3.829, 6.07, 5.716], [2.122, 2.226, 5.416], [6.086, 7.753, 10.561], [5.18, 0.304, 10.413], [5.762, 9.239, 5.626], [9.625, 8.836, 9.21], [3.875, 4.266, 20.235], [10.114, 2.185, 14.624], [1.879, 4.68, 18.03], [3.866, 9.411, 22.346], [0.364, 5.53, 23.826], [2.113, 1.574, 23.449], [3.727, 8.42, 18.658], [7.361, 4.167, 22.356], [5.663, 5.205, 19.672], [2.114, 6.827, 23.454], [9.104, 5.577, 21.874], [7.366, 7.975, 23.881], [9.102, 0.326, 21.863], [0.364, 7.972, 23.877], [3.767, 9.988, 20.194], [0.363, 4.164, 22.351], [7.442, 9.556, 20.287], [8.816, 0.806, 15.194], [2.097, 1.862, 18.227], [5.616, 8.296, 22.065], [7.428, 1.489, 19.46], [2.112, 5.576, 21.871], [2.184, 9.809, 18.129], [0.39, 8.513, 18.054], [7.361, 2.722, 23.878], [7.363, 9.413, 22.346], [9.11, 3.05, 22.062], [8.918, 5.424, 19.676], [9.113, 8.297, 22.062], [0.362, 9.412, 22.348], [7.358, 0.28, 23.82], [1.824, 7.454, 19.123], [7.57, 8.251, 18.6], [0.404, 9.691, 20.128], [9.109, 1.576, 23.448], [5.612, 3.05, 22.065], [1.913, 0.531, 19.731], [5.615, 5.579, 21.872], [0.097, 1.784, 19.693], [5.656, 9.175, 18.577], [0.524, 3.29, 18.284], [5.927, 2.809, 15.891], [3.865, 0.277, 23.819], [2.115, 3.047, 22.059], [0.364, 2.72, 23.872], [9.046, 0.482, 19.772], [5.611, 0.327, 21.861], [3.864, 7.971, 23.876], [7.388, 4.235, 20.307], [2.114, 8.297, 22.062], [9.448, 7.138, 18.67], [5.615, 6.826, 23.459], [4.536, 7.696, 14.354], [7.543, 4.39, 16.442], [5.611, 1.573, 23.449], [9.107, 4.25, 17.975], [5.059, 1.306, 18.181], [0.355, 0.279, 23.819], [5.81, 0.342, 19.724], [0.341, 4.614, 20.136], [2.342, 5.586, 19.686], [8.458, 6.033, 15.572], [4.203, 6.678, 19.51], [1.25, 0.941, 14.741], [7.36, 5.53, 23.836], [9.112, 6.827, 23.458], [3.86, 2.719, 23.878], [3.864, 4.163, 22.353], [2.11, 0.324, 21.866], [0.296, 2.309, 16.544], [3.863, 5.529, 23.828], [7.174, 6.676, 19.736], [2.577, 6.131, 14.144], [10.275, 7.049, 13.829], [5.085, 3.839, 14.594], [9.532, 5.48, 14.172], [9.038, 9.655, 18.24], [6.042, 5.265, 15.152], [8.202, 9.0, 14.307], [7.308, 0.576, 13.0], [3.237, 3.67, 14.673], [6.212, 4.741, 17.88], [0.981, 7.505, 16.363], [4.163, 6.899, 12.829], [0.59, 4.234, 14.355], [2.61, 7.496, 15.499], [3.525, 0.863, 15.993], [6.874, 7.693, 16.844], [2.205, 8.919, 14.53], [8.685, 3.567, 14.966], [5.826, 2.968, 13.169], [0.393, 9.959, 16.525], [5.192, 1.145, 16.416], [1.696, 0.834, 16.52], [6.685, 7.465, 14.896], [0.162, 9.228, 14.445]]}, "structure_after_r2SCAN": {"cell_angstrom": [10.5, 10.5, 29.0], "elements": "O O Si O O O O Si O O O Si O O O Si O Si Si O O O O O O O Si O Si Si O O O Si O O Si O Si O Si O O O O Si O O Si O Si O O O O Si O O Si O O Si Si O O Si Si O Si Si O O O Hf O Hf O Hf Hf Hf Hf Hf O O O O O Hf O O O O O O O Hf O Hf O Hf O Hf O O Hf O Hf O Hf O O O Hf O O O O Hf O O O O O Hf O Hf Hf O O O Hf O Hf O O O O Hf O Hf O O O O O O Ti Ti O O O O O O O Ti O Ti O O O O O O Ti Ti Ce Ce", "tags": "011101100111100111110100110110010101000001100110000011000111101100001101111222121222221211121211222122211122121111222122121211211211111122222121111111111111111111111111", "positions_angstrom": [[8.967, 6.445, 8.162], [10.235, 0.961, 12.925], [2.596, 3.153, 11.448], [5.086, 6.835, 9.657], [9.405, 0.626, 8.048], [4.061, 7.691, 16.966], [9.196, 4.819, 10.258], [9.169, 3.607, 6.293], [5.308, 5.463, 5.334], [8.678, 5.004, 12.803], [8.429, 0.164, 10.58], [7.795, -0.092, 14.509], [3.226, 7.859, 11.756], [7.286, 8.563, 7.926], [1.901, 3.538, 7.575], [0.843, 0.716, 11.799], [8.484, 2.63, 11.606], [2.051, 4.384, 8.909], [9.606, 10.438, 9.497], [2.742, 9.468, 9.644], [4.008, 9.13, 7.415], [3.608, 4.791, 9.152], [6.119, 5.39, 7.767], [0.86, 5.498, 8.835], [4.071, -0.021, 11.536], [6.258, 1.387, 10.918], [3.455, 10.267, 8.41], [6.488, 10.278, 15.475], [2.909, 9.356, 11.264], [6.698, 5.622, 6.215], [3.082, 10.198, 5.253], [0.378, 0.619, 10.241], [2.336, 0.606, 7.586], [7.724, 1.197, 11.607], [7.866, 4.524, 5.868], [2.035, 1.776, 12.028], [9.377, 0.523, 6.421], [7.292, 7.122, 5.859], [1.704, 3.716, 5.972], [3.676, 7.601, 5.119], [1.979, 0.696, 5.992], [1.53, 9.744, 12.066], [5.855, 9.312, 10.177], [3.804, 6.419, 7.299], [4.608, 0.813, 8.933], [5.424, 3.861, 11.991], [6.661, 4.392, 11.088], [8.884, 2.026, 5.969], [8.414, 7.812, 8.836], [9.402, 3.874, 7.878], [4.685, 5.792, 8.49], [0.396, 0.261, 5.844], [1.742, 3.385, 10.116], [4.811, 5.104, 12.86], [2.661, 4.949, 5.41], [9.754, 5.168, 8.783], [0.123, 4.007, 5.611], [2.241, 4.357, 12.453], [8.264, 4.237, 11.437], [5.89, 7.45, 12.113], [7.644, 7.406, 10.197], [7.172, 8.71, 6.292], [2.304, 4.511, 14.062], [4.2, 3.134, 11.22], [8.358, 9.813, 5.923], [4.127, 9.036, 5.798], [3.829, 6.07, 5.716], [2.122, 2.226, 5.416], [6.102, 7.753, 10.535], [5.214, 0.285, 10.401], [5.762, 9.239, 5.626], [9.639, 8.829, 9.193], [4.144, 4.109, 20.463], [10.32, 2.084, 14.779], [2.17, 4.496, 18.255], [4.132, 9.256, 22.569], [0.63, 5.375, 24.049], [2.379, 1.42, 23.672], [3.985, 8.248, 18.828], [7.627, 4.012, 22.579], [5.928, 5.042, 19.879], [2.38, 6.672, 23.677], [9.37, 5.422, 22.097], [7.632, 7.82, 24.104], [9.368, 0.172, 22.086], [0.63, 7.818, 24.1], [4.021, 9.826, 20.387], [0.629, 4.009, 22.574], [7.713, 9.398, 20.51], [9.034, 0.627, 15.25], [2.33, 1.679, 18.403], [5.882, 8.142, 22.288], [7.658, 1.322, 19.718], [2.378, 5.421, 22.094], [2.419, 9.644, 18.327], [0.649, 8.348, 18.274], [7.627, 2.567, 24.102], [7.629, 9.258, 22.569], [9.376, 2.896, 22.285], [9.186, 5.247, 19.887], [9.379, 8.142, 22.285], [0.628, 9.257, 22.57], [7.624, 0.125, 24.043], [2.092, 7.298, 19.345], [7.867, 8.092, 18.853], [0.667, 9.54, 20.358], [9.375, 1.422, 23.671], [5.878, 2.896, 22.288], [2.169, 0.356, 19.932], [5.881, 5.424, 22.095], [0.351, 1.632, 19.886], [5.929, 8.933, 18.849], [0.787, 3.132, 18.472], [6.078, 2.652, 16.015], [4.131, 0.122, 24.042], [2.381, 2.893, 22.282], [0.63, 2.565, 24.094], [9.3, 0.344, 20.004], [5.877, 0.173, 22.084], [4.13, 7.817, 24.099], [7.654, 4.074, 20.52], [2.38, 8.142, 22.285], [9.725, 6.974, 18.903], [5.881, 6.671, 23.682], [4.752, 7.626, 14.453], [7.774, 4.28, 16.619], [5.877, 1.418, 23.672], [9.357, 4.117, 18.153], [5.362, 0.998, 18.276], [0.621, 0.125, 24.042], [6.063, 0.141, 19.925], [0.606, 4.441, 20.341], [2.608, 5.424, 19.905], [8.63, 5.905, 15.721], [4.462, 6.5, 19.66], [1.413, 0.778, 14.884], [7.626, 5.375, 24.059], [9.378, 6.673, 23.681], [4.126, 2.565, 24.101], [4.13, 4.009, 22.576], [2.376, 0.17, 22.089], [0.529, 2.174, 16.708], [4.129, 5.375, 24.051], [7.445, 6.5, 19.942], [2.739, 6.044, 14.32], [10.431, 6.93, 14.013], [5.266, 3.728, 14.75], [9.7, 5.358, 14.304], [9.324, 9.509, 18.48], [6.224, 5.155, 15.325], [8.348, 8.876, 14.294], [7.465, 0.554, 13.064], [3.413, 3.58, 14.792], [6.452, 4.59, 18.07], [1.257, 7.31, 16.605], [4.294, 6.911, 12.901], [0.768, 4.123, 14.503], [2.815, 7.385, 15.681], [3.706, 0.682, 16.135], [7.25, 7.663, 17.029], [2.35, 8.765, 14.649], [8.862, 3.419, 15.16], [5.939, 2.951, 13.24], [0.616, 9.784, 16.686], [5.392, 0.958, 16.508], [1.89, 0.678, 16.684], [6.833, 7.399, 15.121], [0.327, 9.146, 14.558]]}, "run_times": ["melt and quench of 2 cells with the learned potential PET-MAD, 64 runs (168 atoms): 2,931 to 5,860 s each on 4 vCPUs (AMD EPYC).", "r²SCAN relaxation, 128 runs (168 atoms): 215 to 11,271 s each on 16 vCPUs (AMD EPYC, Intel Xeon).", "HSE06 single point, 4 runs (168 atoms): 455 to 694 s each on 16 vCPUs (AMD EPYC)."]}